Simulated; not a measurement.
{"formula": "CuReF6", "space_group": "P-1", "property": "relaxed structure and formation energy", "method": {"name": "r²SCAN", "program": "dft", "known_error": "On oxides and halides in our tests, it missed measured formation enthalpies by 0.07 eV per atom and volumes by 1% on average. Its competing phases and elements may have used any of our builds. Put on one zero, their energies agreed within 0.13 meV per atom in nine of ten, but about one magnetic run in fifty ended in another state."}, "notes": ["A learned potential took the relaxation's first steps, and DFT finished it. No distortion of lower symmetry was looked for, except any that an order of spins or orbitals brings, so the crystal may be unstable against one.", "The values with spin–orbit coupling rest on a further run, with no atom moved and the spins started along c. All the others leave it out.", "The hull is built from a list of measured and predicted phases of these elements, in the same method. Most of those were relaxed by a learned potential and then loosely by DFT, which in a few left the potential's cell as it was.", "In our tests the cohesive energies of 22 transition metals missed by 0.4 eV per atom on average, and a compound carries its elements' errors in proportion.", "A label such as F1 counts that element's sites, in the structure's order.", "The formation energy is relative to fcc Cu, hcp Re and F₂ molecules.", "Our list of phases has no other structure of this formula, so none was compared.", "Its gap is called direct or indirect in the zone of the magnetic cell, which is twice as large as the crystal's primitive cell and folds its bands.", "The magnetic orders were compared without spin–orbit coupling, which is strong on Re, and can change which is lowest.", "r²SCAN can choose the wrong magnetic order, or give one to a crystal that really has none."], "caution": "Some of these results are doubtful; see the notes after them.", "structure": {"cell": {"a": 4.949, "b": 5.03, "c": 5.38, "alpha": 63.91, "beta": 89.75, "gamma": 61.32}, "sites": [["Cu", "1a", 0, 0, 0], ["Re", "1f", 0.5, 0, 0.5], ["F", "2i", 0.1162, 0.1386, 0.2507], ["F", "2i", 0.248, 0.1469, 0.745], ["F", "2i", 0.4174, 0.4652, 0.2662]], "relaxed_in": "r²SCAN", "before_relaxation": {"source": "a calculated one from the Alexandria database", "space_group": "R-3", "cell": {"a": 5.174, "c": 14.161}, "sites": [["Cu", "3a", 0, 0, 0], ["Re", "3b", 0, 0, 0.5], ["F", "18f", 0.0149, 0.3707, 0.2463]]}}, "values": {"formation_energy_eV_per_atom": -2.141, "energy_above_hull_meV_per_atom": 0, "cohesive_energy_eV_per_atom": 4.23, "band_gap_eV": 0.38, "gap_is_direct": false, "least_direct_gap_eV": 0.39, "density_g_per_cm3": 5.93, "volume_Å3_per_atom": 12.73, "magnetic_order": "antiferromagnetic", "kind_of_order_is_decided_in_this_method": true, "net_moment_μB_per_formula_unit": 0.0, "formation_energy_with_spin_orbit_eV_per_atom": -2.133, "band_gap_with_spin_orbit_eV": 0.34, "dimensions_of_bonding": 3, "is_polar": false, "nearest_neighbours_Å": {"Re–F": 1.93, "Cu–F": 1.96}, "neighbours": {"Cu": "6 F (2 at 1.96, 2 at 1.97 and 2 at 2.20 Å) [CuF₆ octahedron, uneven bonds]", "Re": "6 F (2 at 1.93 and 4 at 1.95 Å) [ReF₆ octahedron]", "F1": "1 Re at 1.95 Å and 1 Cu at 1.96 Å (Re–F–Cu 138°)", "F2": "1 Re at 1.95 Å and 1 Cu at 1.97 Å (Re–F–Cu 137°)", "F3": "1 Re at 1.93 Å and 1 Cu at 2.20 Å (Re–F–Cu 138°)"}, "shortest_distances_of_other_pairs_Å": {"Cu–Re": 3.65}, "lowest_mixture_of_other_formulas": [{"formula": "ReF4", "space_group": "P-1", "share_of_atoms": 0.625, "formation_energy_eV_per_atom": -2.279, "structure_is_from": "our own calculations"}, {"formula": "CuF2", "space_group": "P2_1/c", "share_of_atoms": 0.375, "formation_energy_eV_per_atom": -1.833, "structure_is_from": "the Materials Project"}], "energy_above_that_mixture_meV_per_atom": -29}, "notes_on_the_results": {"notes": ["The crystal's relaxation began in space group R-3 with 8 atoms in the primitive cell, and didn't keep that symmetry.", "Through its 6 F, Cu shares corners with 6 Re. Through its 6 F, Re shares corners with 6 Cu.", "Without a U, the gap in r²SCAN of a compound with moments on an open d shell can be several times too narrow."]}, "run_times": {"relaxation_and_ground_state": ["The learned potential PET-MAD, first guess at the structure, which DFT may not use (8 atoms): 12 s on 4 vCPUs (AMD EPYC).", "r²SCAN single point (8 atoms, 98 k-points, spin-polarised): 21 s on 4 vCPUs (Intel Xeon).", "r²SCAN relaxation, 4 runs (spin-polarised): from 18 s (8 atoms, 432 k-points, 7 steps) to 4.7 min (32 atoms, 112 k-points, 18 steps) on 16 vCPUs (Intel Xeon), summing to 7.1 min.", "r²SCAN single point, 6 runs (8 atoms, light settings): from 7 s (320 k-points) to 17 s (392 k-points, spin-polarised) on 4 vCPUs (Intel Xeon), summing to 80 s.", "r²SCAN single point, 15 runs (spin-polarised): from 7 s (8 atoms, 6×6×6 k-mesh, light settings) to 39 s (16 atoms, 200 k-points, light settings) on 16 vCPUs, summing to 5.2 min.", "r²SCAN single point with band energies, 3 runs (16 atoms, spin-polarised): from 8 s (60 k-points, bands at 11 k-points) to 36 s (192 k-points, bands at 314 k-points) on 16 vCPUs, summing to 61 s.", "r²SCAN+SOC single point with band energies (16 atoms, 60 k-points, bands at 11 k-points): 20 s on 16 vCPUs (Intel Xeon).", "Together these used 3.7 vCPU-hours."]}}